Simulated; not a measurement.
{"material": "P4/mbm V₃B₂(100) on C2/m Ni₃Sn₄(001)", "family": "joints between two conductors", "design": {"substrate": "Ni3Sn4", "film": "V3B2", "fit": 1}, "method": "One abrupt interface between two stoichiometric slabs in vacuum, at 0 K, with the film strained to the substrate. Indices are on the axes of each space group's standard setting. Each crystal was relaxed beforehand in r²SCAN+rVV10 in VASP. The learned potential PET-MAD ranked its faces and endings, and with D3 chose the arrangement, and but for magnetic metals and some other magnets set the film's thinning and inner displacements and each slab's far face, which DFT holds as they are. r²SCAN+rVV10 in our DFT code (PAW, 480 eV, dipole correction) relaxed up to 6 Å on each side of the interface, and the same atoms of each slab alone, for up to three pairs of endings. The values are those of the pair with the highest work of separation less the cost of its two cuts, which is the potential's less what the bare slabs gain in DFT.", "check_against_measurements": {"summary": "The works were compared with published values for 30 pairs. The 6 pairs of solid elements, whose values rest on estimated surface energies, were 0.27 J/m² off (root mean square), but the 24 of a metal on a carbide, nitride or boride, mostly measured as liquid drops and then raised by 28% (the median by which the solid metals' calculated surface energies exceed their liquids' measured surface tensions), were 1.3 J/m² too high on average, and their differences hardly beat predicting none (1.15 against 1.26 J/m²). The work functions of 41 faces, nearly all of elements, were 0.31 eV off, and 0.11 eV too low on average. Works between other compounds, and the distance, are unchecked. About a fifth of the library was added after this comparison: most of its magnets, ordered alloys and semimetals, every crystal of over 24 atoms, and those with Pr, Nd or a noble gas.", "properties": {"work of separation": {"bar": "missed, with an error in a change of 1.18 J/m², against a bar of 0.45 and 1.44 for predicting no change", "least_change_taken_as_resolved": "1.45 J/m²"}, "contact potential": {"bar": "missed, with an error in a change of 0.41 eV, against a bar of 0.30 and 0.82 for predicting no change", "least_change_taken_as_resolved": "0.45 eV"}}}, "warnings": ["Nothing tests how far the two crystals would react in time, or whether this interface could be grown. Other faces, endings or oxygen contents can give very different values."], "substrate": {"formula": "Ni3Sn4", "space_group": "C2/m", "lattice_lengths_A": [12.135, 4.041, 5.201], "face": "(001)", "cells_in_the_ending": 1, "outer_planes_before_relaxing": "NiSn, Sn at 0.7 Å, Ni at 1.7 Å, Sn at 2.6 Å", "on_the_relaxed_bare_face": "each element's outermost atom lies at a depth of 0.0 Å for Sn and 0.1 Å for Ni", "bare_work_function_eV": 4.41}, "film": {"formula": "V3B2", "space_group": "P4/mbm", "lattice_lengths_A": [5.698, 5.698, 3.003], "face": "(100)", "cells_in_the_ending": 1, "outer_planes_before_relaxing": "V, B at 0.6 Å, V at 1.0 Å, V at 1.8 Å", "on_the_relaxed_bare_face": "each element's outermost atom lies at a depth of 0.0 Å for V and 0.7 Å for B", "note": "The lattice lengths are the unstrained crystal's, and the bare levels the strained film's.", "bare_work_function_eV": 3.71}, "fit": "3 cells of V₃B₂(100) on 2 of Ni₃Sn₄(001), with [01-1] along [1-10], in 49.0 Å² and 102 atoms; the film is strained by +0.3% and −4.8% in the plane and +1.2% along its normal", "values": {"work_of_separation_J_per_m2": 3.68, "shortest_distance_across_A": 2.05, "contact_potential_eV": -0.71}, "standard_errors": {"work_of_separation_J_per_m2": 0.05, "contact_potential_eV": 0.29, "shortest_distance_across_A": 0.02}, "definitions": {"work_of_separation_J_per_m2": "The energy to part the interface into two relaxed slabs, with the film still strained.", "shortest_distance_across_A": "The shortest distance between an atom of the substrate and one of the film.", "contact_potential_eV": "The film's work function less the substrate's, on the bare faces that join.", "standard_errors": "Rough allowances for tied endings, a field in a slab, charge in r²SCAN's bands or a semimetal's gap on the k-mesh. They aren't statistical, and leave out the method's own error."}, "search": ["the learned potential PET-MAD, with D3's dispersion, relaxed 48 placings of 3 pairs of endings, and has a work of separation of 4.03 J/m² for this one", "Ni₃Sn₄ ends, before relaxing and in one cell of its face, in NiSn, Sn at 0.7 Å, Ni at 1.7 Å, Sn at 2.6 Å", "V₃B₂ ends, before relaxing and in one cell of its face, in V, B at 0.6 Å, V at 1.0 Å, V at 1.8 Å"], "other_endings": ["in the same DFT with V₃B₂ ending in V, B at 0.4 Å, V at 1.0 Å, B at 1.6 Å, which ranks 0.09 J/m² behind: contact potential −0.12 eV and work of separation 3.77 J/m², with a bare work function of 4.29 eV for V₃B₂ and B–Ni nearest across (its joined cell's furthest atom, of Sn, moved 0.33 Å)", "in the same DFT with V₃B₂ ending in B, V at 0.4 Å, V at 1.2 Å, B at 1.6 Å, which ranks 0.47 J/m² behind: contact potential +0.29 eV and work of separation 3.21 J/m², with a bare work function of 4.70 eV for V₃B₂ and B–Ni nearest across (its joined cell's furthest atom, of Sn, moved 0.76 Å)", "another pair of endings ties with the first, in this ranking or in the potential's alone, so its values could have come first"], "bonding": "shortest distance across 2.05 Å (B–Ni, the film's atom first); contacts within 1.17 times their covalent radii and 0.7 Å of both atoms' shortest: B–Ni 4.1 per nm² at 2.05–2.10 Å, B–Sn 4.1 per nm² at 2.42–2.50 Å, V–Ni 12.2 per nm² at 2.43–2.85 Å, V–Sn 22.4 per nm² at 2.61–3.07 Å", "structure": {"cell_A": [[2.02, 6.068, 0.0], [-8.081, 0.0, 0.0], [0.0, 0.0, 38.4]], "symbols": "Ni Sn Sn Ni Sn Sn Ni Ni Sn Sn Ni Sn Sn Ni Ni Sn Sn Ni Sn Sn Ni Ni Sn Sn Ni Sn Sn Ni Ni Sn Sn Ni Sn Sn Ni Ni Sn Sn Ni Sn Sn Ni B V V B V B V V B V B V V B V B V V B V B V V B V B V V B V B V V B V B V V B V B V V B V B V V B V B V V B V B V V B V", "substrate_atoms": 42, "positions_from_the_learned_potential_A": [[-4.04, 0.56, 6.66], [-2.02, 2.15, 6.57], [-4.04, 5.04, 7.03], [-4.04, 2.74, 8.08], [-4.04, 0.36, 9.1], [-2.02, 3.19, 9.63], [-4.04, 4.87, 9.79], [-2.02, 5.28, 11.43], [-2.02, 0.92, 11.54], [-4.04, 3.71, 12.17], [-4.04, 1.36, 13.12], [-2.02, 5.09, 14.06], [-2.02, 1.81, 14.69], [-4.04, 3.52, 14.8], [-2.05, 3.9, 16.5], [-3.98, 5.6, 16.52], [-4.0, 2.34, 17.29], [-3.96, 0.05, 18.28], [-2.03, 3.74, 19.21], [-1.74, 0.41, 19.91], [-3.92, 2.31, 20.43], [-0.0, 0.56, 6.66], [-6.06, 2.15, 6.57], [-0.0, 5.04, 7.03], [-0.0, 2.74, 8.08], [0.0, 0.36, 9.1], [-6.06, 3.19, 9.63], [0.0, 4.87, 9.79], [-6.06, 5.28, 11.43], [-6.06, 0.92, 11.54], [0.0, 3.71, 12.17], [0.0, 1.36, 13.12], [-6.06, 5.09, 14.06], [-6.06, 1.81, 14.69], [0.0, 3.52, 14.8], [-6.03, 3.87, 16.43], [-0.07, 5.57, 16.56], [-0.03, 2.33, 17.07], [1.96, 6.04, 17.95], [-6.02, 3.75, 19.06], [-6.23, 0.17, 19.47], [0.07, 2.14, 19.55], [-7.81, 0.36, 31.83], [-5.86, 4.34, 31.56], [-5.89, 0.27, 30.87], [0.34, 4.48, 30.41], [1.88, 6.02, 29.75], [-6.65, 1.53, 29.19], [-6.5, 3.7, 28.73], [-4.46, 5.74, 27.95], [1.43, 5.57, 27.54], [-6.2, 1.98, 26.91], [-7.77, 0.4, 26.28], [-5.92, 4.28, 25.89], [-5.91, 0.24, 25.09], [0.3, 4.45, 24.68], [1.88, 6.03, 24.07], [-6.67, 1.52, 23.42], [-6.5, 3.7, 23.04], [-4.47, 5.74, 22.28], [1.45, 5.53, 21.97], [-6.22, 2.07, 21.24], [-3.77, 4.41, 31.83], [-3.84, 2.32, 31.56], [-1.85, 4.31, 30.87], [-5.72, 2.46, 30.41], [-4.18, 4.0, 29.75], [-2.61, 5.57, 29.19], [-4.47, 1.68, 28.73], [-2.44, 3.72, 27.95], [-4.63, 3.55, 27.54], [-2.16, 6.02, 26.91], [-3.73, 4.44, 26.28], [-3.89, 2.26, 25.88], [-1.87, 4.28, 25.07], [-5.75, 2.42, 24.7], [-4.17, 4.0, 24.05], [-2.61, 5.56, 23.39], [-4.5, 1.66, 23.03], [-2.45, 3.71, 22.19], [-4.63, 3.53, 21.9], [-2.14, 5.95, 21.1], [-1.75, 2.39, 31.83], [-1.82, 0.3, 31.56], [0.17, 2.29, 30.87], [-3.7, 0.43, 30.41], [-2.16, 1.98, 29.75], [-0.59, 3.55, 29.19], [-0.43, 5.73, 28.73], [-0.42, 1.7, 27.95], [-2.61, 1.53, 27.54], [-0.14, 4.0, 26.91], [-1.72, 2.42, 26.27], [-1.88, 0.24, 25.88], [0.14, 2.27, 25.08], [-3.73, 0.39, 24.67], [-2.16, 1.98, 24.03], [-0.6, 3.54, 23.39], [-0.44, 5.71, 22.99], [-0.44, 1.67, 22.22], [-2.69, 1.53, 21.88], [-0.06, 3.99, 21.13]], "relaxed_positions_A": [[-4.04, 0.56, 6.66], [-2.02, 2.15, 6.57], [-4.04, 5.04, 7.03], [-4.04, 2.74, 8.08], [-4.04, 0.36, 9.1], [-2.02, 3.19, 9.63], [-4.04, 4.87, 9.79], [-2.02, 5.28, 11.43], [-2.02, 0.92, 11.54], [-4.04, 3.71, 12.17], [-4.04, 1.36, 13.12], [-2.02, 5.09, 14.06], [-2.02, 1.81, 14.69], [-4.04, 3.52, 14.8], [-2.06, 3.92, 16.48], [-4.0, 5.6, 16.52], [-4.01, 2.35, 17.31], [-3.94, 0.04, 18.32], [-2.03, 3.71, 19.21], [-1.73, 0.41, 19.96], [-3.96, 2.32, 20.38], [-0.0, 0.56, 6.66], [-6.06, 2.15, 6.57], [-0.0, 5.04, 7.03], [-0.0, 2.74, 8.08], [0.0, 0.36, 9.1], [-6.06, 3.19, 9.63], [0.0, 4.87, 9.79], [-6.06, 5.28, 11.43], [-6.06, 0.92, 11.54], [0.0, 3.71, 12.17], [0.0, 1.36, 13.12], [-6.06, 5.09, 14.06], [-6.06, 1.81, 14.69], [0.0, 3.52, 14.8], [-6.03, 3.87, 16.45], [-0.06, 5.58, 16.56], [-0.03, 2.36, 17.08], [1.96, 6.04, 17.97], [-6.02, 3.75, 19.09], [-6.21, 0.2, 19.48], [0.07, 2.15, 19.54], [-7.8, 0.38, 31.88], [-5.84, 4.36, 31.62], [-5.87, 0.28, 30.92], [0.35, 4.49, 30.46], [1.9, 6.04, 29.8], [-6.64, 1.54, 29.24], [-6.48, 3.72, 28.79], [-4.45, 5.76, 28.0], [1.45, 5.59, 27.59], [-6.19, 1.99, 26.97], [-7.76, 0.42, 26.32], [-5.9, 4.3, 25.93], [-5.9, 0.26, 25.12], [0.31, 4.47, 24.72], [1.9, 6.05, 24.1], [-6.65, 1.54, 23.47], [-6.48, 3.71, 23.08], [-4.45, 5.77, 22.33], [1.48, 5.53, 21.95], [-6.28, 2.08, 21.29], [-3.76, 4.42, 31.88], [-3.82, 2.33, 31.62], [-1.83, 4.33, 30.92], [-5.71, 2.47, 30.46], [-4.17, 4.02, 29.8], [-2.6, 5.59, 29.24], [-4.46, 1.7, 28.79], [-2.43, 3.73, 28.0], [-4.61, 3.57, 27.59], [-2.15, 6.04, 26.97], [-3.72, 4.46, 26.32], [-3.88, 2.27, 25.92], [-1.86, 4.3, 25.11], [-5.73, 2.44, 24.73], [-4.16, 4.02, 24.07], [-2.59, 5.58, 23.43], [-4.49, 1.68, 23.05], [-2.44, 3.72, 22.26], [-4.64, 3.55, 21.87], [-2.15, 5.92, 21.15], [-1.74, 2.4, 31.88], [-1.8, 0.31, 31.62], [0.19, 2.31, 30.92], [-3.69, 0.45, 30.46], [-2.15, 1.99, 29.8], [-0.58, 3.56, 29.24], [-0.42, 5.74, 28.79], [-0.41, 1.71, 28.0], [-2.59, 1.54, 27.59], [-0.13, 4.01, 26.97], [-1.7, 2.44, 26.31], [-1.87, 0.25, 25.92], [0.16, 2.28, 25.13], [-3.71, 0.41, 24.7], [-2.15, 2.0, 24.06], [-0.58, 3.56, 23.42], [-0.43, 5.73, 23.0], [-0.42, 1.69, 22.29], [-2.69, 1.55, 21.86], [-0.06, 3.98, 21.14]], "largest_force_eV_per_A": 0.027}, "run_times": ["structure search with the learned potential PET-MAD and D3 (102 atoms): 270 s on 16 vCPUs (AMD EPYC).", "r²SCAN+rVV10 relaxation of a slab in our DFT code, 7 runs (42 to 102 atoms): 50 to 416 s each on 16 vCPUs (AMD EPYC).", "r²SCAN+rVV10 single point of a slab in our DFT code, 7 runs (42 to 102 atoms): 38 to 462 s each on 16 vCPUs (AMD EPYC)."]}